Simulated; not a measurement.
{"formula": "V12CuGa3", "space_group": "Pmmm", "property": "altermagnetism and spin splitting", "method": {"name": "r²SCAN", "program": "The DFT code and BoltzTraP2 26.3.1", "known_error": "Its classing of a given order agreed with a second analysis for all 137 antiferromagnets in our tests, and r²SCAN overstated the largest splitting by 40% in the one metal that we set against photoemission (Yang et al., arXiv:2405.12575)."}, "notes": ["In the calculated order, spins are opposed in all of the V3–V3 pairs at 2.32 Å and in all of the V1–V1 pairs at 2.35 Å. An element's sites are numbered as they come in the structure. The real crystal's pattern can be another.", "The remaining notes are on the crystal's structure and ground state.", "r²SCAN can give a metal moments that are too large, or that the real one lacks, and can choose the wrong order."], "caution": "The crystal's structure or ground state is in some doubt; see the notes after the results.", "structure": {"cell": {"a": 4.772, "b": 4.777, "c": 9.574}, "sites": [["V", "2m", 0, 0.2537, 0], ["V", "2n", 0, 0.2486, 0.5], ["V", "2s", 0.5, 0, 0.1209], ["V", "2s", 0.5, 0, 0.3721], ["V", "4x", 0.2517, 0.5, 0.2472], ["Cu", "1f", 0.5, 0.5, 0], ["Ga", "1h", 0.5, 0.5, 0.5], ["Ga", "2q", 0, 0, 0.25]], "relaxed_in": "r²SCAN", "starting_structure": "a calculated one from the Alexandria database"}, "values": {"is_altermagnet": true, "largest_spin_moment_within_a_sphere_μB": 1.05, "wave_type": "d", "mean_splitting_in_the_top_1_eV_of_filled_states_eV": 0.028, "mean_splitting_in_the_bottom_1_eV_of_empty_states_eV": 0.033, "largest_splitting_in_those_filled_states_eV": 0.16, "largest_spin_polarisation_of_a_current_percent": 10, "is_clearly_below_other_sorts_of_order": false}, "ground_state": {"method": "r²SCAN", "program": "dft", "energy_above_hull_meV_per_atom": 36, "magnetic_order": "antiferromagnetic"}, "notes_on_the_results": {"notes": ["It is an altermagnet, of d-wave type. No translation or inversion takes one spin's atoms to the other's, but a twofold rotation does. So the two spins' bands are split, with a sign that changes across two surfaces through Γ. Of the orders that were searched, the best that isn't an altermagnet lies within 4 meV per V of it, which is too close to rank. That compares the best order of each sort on the structure and k-points of the search's rougher runs, and so leaves out what each gains by relaxing. An order that alternates from cell to cell is no altermagnet. For each of the 7 distinct ways to double the cell, the one that is most like this order was also run, with no atom moved from this order's own relaxed structure. The one that alternates across the (001) planes couldn't be compared, since a run failed or didn't keep the moments. So the altermagnet isn't ranked against other sorts of order.", "The splittings leave out spin–orbit coupling, and are between each band and the same band of the other spin at its k-point. A mean splitting is over a mesh of 1,009 k-points that is skewed to keep off the planes where symmetry allows no splitting. The largest splitting found in the top 1 eV of the filled states is 0.16 eV, between −0.17 and −0.01 eV from the Fermi level, at a point near k = (0.4, 0.44, 0.4). Bands are paired in order of energy, which understates a splitting where they cross. By BoltzTraP2, at 300 K and with one relaxation time for both spins, a current is polarised by up to 10%, one way roughly along [2 0 1] and the other way roughly along [2 0 −1]. Here k is in the reciprocal axes of the conventional cell.", "The remaining notes are on the crystal's structure and ground state.", "In its magnetic order, a distortion shifts atoms by up to 0.07 Å, which is averaged out in the structure that is given."]}, "run_times": {"this_property": ["r²SCAN single point with band energies (16 atoms, 448 k-points, bands at 504 k-points, spin-polarised): 3.8 min on 16 vCPUs (AMD EPYC).", "BoltzTraP2, band interpolation and Boltzmann transport for one spin (16 atoms, 12 bands, 451 irreducible k-points): 5 s on 16 vCPUs (AMD EPYC).", "r²SCAN single point, 8 runs (spin-polarised): from 66 s (16 atoms, 192 k-points) to 4.6 min (32 atoms, 96 k-points) on 16 vCPUs, summing to 25 min.", "Together these used 7.7 vCPU-hours."]}}